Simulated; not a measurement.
{"formula": "KAl3(SO4)2(OH)6", "space_group": "R-3m", "property": "relaxed structure and ground state", "method": {"name": "rVV10", "program": "VASP 6.6.1", "in_general": "The crystal is relaxed with density functional theory in VASP, a plane-wave PAW code, using rVV10, a nonlocal van der Waals functional, with spin. DFT starts from a learned potential's guess (PET-MAD or PET-OMat) where that lies near the starting structure, and from the starting structure too where the guess goes far. A few collinear magnetic orders are tried wherever a moment survives, and the relaxation keeps the starting symmetry unless such an order lowers it. All this is at 0 K, for perfectly ordered crystals, without zero-point energy, spin–orbit coupling or a Hubbard U. VASP gives the energies, forces and stresses, and our own optimiser moves the atoms and the cell, with the stress corrected for the finite cutoff."}, "values": {"volume_Å3_per_atom": 9.48, "density_g_per_cm3": 2.79, "formation_energy_eV_per_atom": -1.934, "band_gap_eV": 5.33, "least_direct_gap_eV": 5.78, "magnetic_order": "none"}, "structure": {"cell": {"a": 7.048, "c": 17.187}, "sites": [["K", "3a", 0, 0, 0], ["Al", "9d", 0.5, 0, 0.5], ["H", "18h", 0.136, 0.864, 0.5538], ["S", "6c", 0, 0, 0.3061], ["O", "6c", 0, 0, 0.3923], ["O", "18h", 0.1161, 0.8839, 0.7235], ["O", "18h", 0.1263, 0.8737, 0.1397]], "relaxed_in": "rVV10", "starting_structure": "a measured one from the Crystallography Open Database", "before_relaxation": {"space_group": "R-3m", "cell": {"a": 7.02, "c": 17.223}, "sites": [["K", "3a", 0, 0, 0], ["Al", "9d", 0.5, 0, 0.5], ["H", "18h", 0.1593, 0.8407, 0.5467], ["S", "6c", 0, 0, 0.3029], ["O", "6c", 0, 0, 0.3871], ["O", "18h", 0.1155, 0.8845, 0.7266], ["O", "18h", 0.1259, 0.8741, 0.1426]]}}, "measured": ["Measured at an unlisted temperature: a = 7.020 Å and c = 17.223 Å (Neues Jahrbuch für Mineralogie, Monatshefte, page 406, 1976; COD 9009284). The relaxed volume is 0.6% larger. In the measured cell, the relaxed fractional coordinates put every atom but H within 0.09 Å of its measured place, and every H within 0.31 Å. A measured place of H is often rough, above all where it was found with X-rays, which hardly see H and put it too near the atom that it is bonded to."], "notes_on_the_results": {"notes": ["Relaxed KAl₃(SO₄)₂(OH)₆: space group R-3m, 26 atoms in the primitive cell, 9.48 Å³ per atom, 2.79 g/cm³", "Neighbours: K has 12 O (6 at 2.83 and 6 at 2.85 Å) [distorted KO₁₂ icosahedron]. Al has 6 O (4 at 1.90 and 2 at 1.99 Å) [AlO₆ octahedron]. H has 1 O at 0.98 Å, and faces 1 O at 1.90 Å (O–H···O 179°). S has 4 O (1 at 1.48 and 3 at 1.51 Å). O1 has 1 S at 1.48 Å. O2 has 1 S at 1.51 Å, 1 Al at 1.99 Å (S–O–Al 128°) and 1 K at 2.83 Å. O3 has 1 H at 0.98 Å, 2 Al at 1.90 Å (Al–O–Al 137°) and 1 K at 2.85 Å. The shortest K–Al distance is 3.51 Å and Al–Al 3.52 Å.", "DFT ends in this structure both from the starting structure and from a learned potential's guess.", "Formation energy: −1.934 eV per atom, from bcc K (space group Im-3m), fcc Al (space group Fm-3m), H₂ molecules, orthorhombic S₈ (space group Fddd) and O₂ molecules.", "Magnetism: no moments survive from a start with parallel spins.", "Band gap (rVV10): 5.33 eV, indirect, from the zone-boundary point k = (0.5, 0, 0.5) to Γ. The least direct gap is 5.78 eV, at Γ. Here k is in the reciprocal axes of the conventional cell."]}, "run_times": {"this_calculation": ["VASP, rVV10 single point, 3 runs (26 atoms): from 40 s (3×3×3 k-mesh, spin-polarised, light settings) to 80 s (108 k-points) on 32 vCPUs, summing to 3.1 min.", "The learned potential PET-OMat, finite-difference Hessian to precondition DFT's relaxation, 2 runs (26 atoms): 11 to 19 s each on 4 vCPUs (Intel Xeon).", "VASP, rVV10 relaxation, 2 runs (26 atoms): 99 s (3×3×3 k-mesh, 3 steps) and 6.5 min (16 k-points, 14 steps) on 32 vCPUs.", "VASP, rVV10 single point with band energies (26 atoms, 50 k-points, bands at 41 k-points): 1.8 min on 32 vCPUs (AMD EPYC).", "Together these used 7.0 vCPU-hours."]}}